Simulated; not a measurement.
{"series": "H replaced by Br (2/3 for each (1×1) cell), on H-ended (111) faces of the class: group IV", "what_changes": "the material, and with it the slab's cell and thickness", "about": "These values are gathered from the members' own records, and the series may have further members that aren't given here. A pair of members is compared in the methods that have both. The methods disagree on it if two put it in opposite orders, each by more than any stated margin, and it's otherwise too close to tell if one is within that margin. Signs are counted likewise. A percentage is null where the mean size is within the margin. Agreement between methods doesn't show that they're right.", "quantities": [{"quantity": "the mean energy of H(surface) + HBr(g) → Br(surface) + H₂(g), in eV", "methods_and_checks": ["r²SCAN+rVV10, on the lowest structures that a search on learned potentials and DFT's relaxations found. A mean or a change counts from the starting surface. RPBE, rev-vdW-DF2 and HSE06 are single points on the r²SCAN+rVV10 structures and lattice, and of those only rev-vdW-DF2 has dispersion. The cell keeps the untreated lattice, so a modified layer can be strained. Energies have no zero-point, thermal or spin–orbit terms, and none is a barrier. Against measurements, r²SCAN+rVV10 overbound atoms on metals by a mean 12% of their bonds (28% for halogens), where RPBE erred by 5%, and its shifts of levels were off by 38%. Both missed our marks. No binding energy was checked on a semiconductor."], "members": [{"member": "Ge(111), with one H on each top Ge atom, at 4.8 per nm²", "note": "The added atoms lie on the surface, and break none of its back bonds.", "r²SCAN+rVV10": -0.86, "RPBE": -0.59, "rev-vdW-DF2": -0.88, "HSE06": -0.61}, {"member": "Si(111), with one H on each top Si atom, at 5.2 per nm²", "note": "The added atoms lie on the surface, and break none of its back bonds.", "r²SCAN+rVV10": -0.9, "RPBE": -0.57, "rev-vdW-DF2": -0.89, "HSE06": -0.64}], "agreement": {"margin": 0.03, "all methods": {"on_each_member's_sign": {"agree": 2, "disagree": 0}, "on_each_pair's_order": {"agree": 0, "disagree": 0, "too_close_to_tell": 1}}, "RPBE against r²SCAN+rVV10": {"on_each_member's_sign": {"agree": 2, "disagree": 0}, "on_each_pair's_order": {"agree": 0, "disagree": 0, "too_close_to_tell": 1}, "mean_difference": 0.3, "mean_absolute_difference_as_percent_of_the_mean_size": 34.1, "mean_absolute_difference_in_changes_between_members_as_percent_of_their_mean_size": 150.0}, "rev-vdW-DF2 against r²SCAN+rVV10": {"on_each_member's_sign": {"agree": 2, "disagree": 0}, "on_each_pair's_order": {"agree": 0, "disagree": 0, "too_close_to_tell": 1}, "mean_difference": -0.005, "mean_absolute_difference_as_percent_of_the_mean_size": 1.7, "mean_absolute_difference_in_changes_between_members_as_percent_of_their_mean_size": 75.0}, "HSE06 against r²SCAN+rVV10": {"on_each_member's_sign": {"agree": 2, "disagree": 0}, "on_each_pair's_order": {"agree": 0, "disagree": 0, "too_close_to_tell": 1}, "mean_difference": 0.255, "mean_absolute_difference_as_percent_of_the_mean_size": 29.0, "mean_absolute_difference_in_changes_between_members_as_percent_of_their_mean_size": 25.0}}}, {"quantity": "the rise of the vacuum level over the slab's inside, in eV", "methods_and_checks": ["r²SCAN+rVV10, on the lowest structures that a search on learned potentials and DFT's relaxations found. A mean or a change counts from the starting surface. RPBE, rev-vdW-DF2 and HSE06 are single points on the r²SCAN+rVV10 structures and lattice, and of those only rev-vdW-DF2 has dispersion. The cell keeps the untreated lattice, so a modified layer can be strained. Energies have no zero-point, thermal or spin–orbit terms, and none is a barrier. Against measurements, r²SCAN+rVV10 overbound atoms on metals by a mean 12% of their bonds (28% for halogens), where RPBE erred by 5%, and its shifts of levels were off by 38%. Both missed our marks. No binding energy was checked on a semiconductor."], "members": [{"member": "Ge(111), with one H on each top Ge atom, at 4.8 per nm²", "r²SCAN+rVV10": 1.13, "RPBE": 1.03, "rev-vdW-DF2": 1.03, "HSE06": 1.17}, {"member": "Si(111), with one H on each top Si atom, at 5.2 per nm²", "r²SCAN+rVV10": 0.72, "RPBE": 0.63, "rev-vdW-DF2": 0.65, "HSE06": 0.78}], "agreement": {"margin": 0.03, "all methods": {"on_each_member's_sign": {"agree": 2, "disagree": 0}, "on_each_pair's_order": {"agree": 1, "disagree": 0}}, "RPBE against r²SCAN+rVV10": {"on_each_member's_sign": {"agree": 2, "disagree": 0}, "on_each_pair's_order": {"agree": 1, "disagree": 0}, "mean_difference": -0.095, "mean_absolute_difference_as_percent_of_the_mean_size": 10.3, "mean_absolute_difference_in_changes_between_members_as_percent_of_their_mean_size": 2.4}, "rev-vdW-DF2 against r²SCAN+rVV10": {"on_each_member's_sign": {"agree": 2, "disagree": 0}, "on_each_pair's_order": {"agree": 1, "disagree": 0}, "mean_difference": -0.085, "mean_absolute_difference_as_percent_of_the_mean_size": 9.2, "mean_absolute_difference_in_changes_between_members_as_percent_of_their_mean_size": 7.3}, "HSE06 against r²SCAN+rVV10": {"on_each_member's_sign": {"agree": 2, "disagree": 0}, "on_each_pair's_order": {"agree": 1, "disagree": 0}, "mean_difference": 0.05, "mean_absolute_difference_as_percent_of_the_mean_size": 5.4, "mean_absolute_difference_in_changes_between_members_as_percent_of_their_mean_size": 4.9}}}]}